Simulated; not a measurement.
{"formula": "Ba2Rh2Sn2N", "space_group": "C2/m", "property": "orbital make-up of the electronic states", "method": {"name": "r²SCAN, with Löwdin's projections of the states", "program": "our DFT code", "known_error": "In our tests on 61 crystals, our DFT code and VASP agreed within 0.05 eV on a centre and 1 point on a share nine times in ten, but another choice of orbitals often changes a share by 10 to 60% of itself, and typically moves a centre by 0.1 eV, or by 0.3 for an early metal's d and 0.7 for a metal's p."}, "notes": ["Our DFT code projects the states on free atoms' orbitals, made orthogonal by Löwdin's method, and our own script averages over energy, so counts and shares are approximate.", "A shell's centre is the mean energy of the middle 80% of its filled states, over all its element's atoms, and its marks are the means around their 10% and 90% points. Its count includes its share of the bonds, so a formally empty shell has one too.", "What a shell has below the lowest energy that is counted, as in the 2s bands of N, O and F, is left out, so its count can be short.", "Energies are from the Fermi level, and states are counted down to −12 eV, or −17 for Ba 5p and Sn 5s. A shell may have gaps between its marks, so its centre is a mean and needn't be a level. Weight in a distant band can pull a mark far out, and the centre too.", "Densities of states are of both spins, and are converged to about 5%, except beside narrow peaks and in dips. Those at the Fermi level are averaged over about 0.1 eV, so beside a steep edge they take in its tail.", "The rest of the states lies in shells that aren't named, such as most elements' outer s, or in no orbital, as between the atoms. Most metals' empty p shells aren't projected on, so their neighbours' counts and shares take in part of that weight.", "The empty d shell of Ba is projected on for the shares, and not for the counts.", "The d shell of Ba is wide enough to take in part of the neighbours' states, so its weight at the Fermi level can be too high.", "These states are calculated without spin–orbit coupling, which would split Ba 5p and Sn 5p."], "values": {"filled_shells": {"Ba 5p": {"electrons_per_atom": 6.0, "centre_eV": -13.7, "lower_mark_eV": -14.0, "upper_mark_eV": -13.3}, "Rh 4d": {"electrons_per_atom": 8.2, "centre_eV": -2.75, "lower_mark_eV": -5.5, "upper_mark_eV": -1.1}, "Sn 5s": {"electrons_per_atom": 1.6, "centre_eV": -7.45, "lower_mark_eV": -8.8, "upper_mark_eV": -3.6}, "Sn 5p": {"electrons_per_atom": 2.9, "centre_eV": -2.41, "lower_mark_eV": -4.4, "upper_mark_eV": -0.5}, "N 2p": {"electrons_per_atom": 4.1, "centre_eV": -4.59, "lower_mark_eV": -6.4, "upper_mark_eV": -0.9}}, "states_at_the_fermi_level_per_eV_per_atom": 0.57, "mean_states_per_eV_per_atom_in_ranges_from_the_fermi_level": {"−1.5 to 0 eV": 0.57, "−0.3 to 0 eV": 0.49, "0 to 0.3 eV": 0.55, "0 to 1.5 eV": 0.51}, "shares_at_the_fermi_level_percent": {"Rh 4d": 31, "Sn 5p": 26, "Ba 5d": 23, "N 2p": 10, "Sn 5s": 2, "the rest": 8}, "states_at_the_fermi_level_per_eV_per_atom_of_its_element": {"Ba 5d": 0.47, "Rh 4d": 0.63, "Sn 5s": 0.034, "Sn 5p": 0.51, "N 2p": 0.42}}, "structure": {"cell": {"a": 12.393, "b": 4.408, "c": 7.95, "beta": 124.25}, "sites": [["Ba", "4i", 0.4405, 0, 0.1866], ["Rh", "4i", 0.1699, 0, 0.2314], ["Sn", "4i", 0.1954, 0, 0.593], ["N", "2a", 0, 0, 0]], "relaxed_in": "r²SCAN", "starting_structure": "a calculated one from the Alexandria database"}, "ground_state": {"method": "r²SCAN", "program": "our DFT code", "energy_above_hull_meV_per_atom": 27, "magnetic_order": "none"}, "notes_on_the_results": {"notes": ["Within 1.5 eV of the Fermi level the density of states, per eV and atom and averaged over about 0.1 eV, is highest (0.77) at −1.30 eV. Within 1.5 eV of the Fermi level it is lowest (0.43) at +0.40 eV."]}, "run_times": {"this_property": ["Our DFT code, r²SCAN single point with density of states, 2 runs (7 atoms, 9×9×9 k-mesh, 17×17×17 k-mesh for the density of states): 78 to 82 s each on 16 vCPUs (AMD EPYC).", "Of these, the runs added for the analysis of the shells (methods run: r²SCAN) used 22 vCPU-minutes.", "Of these, the runs added for the analysis of the Fermi level (methods run: r²SCAN) used 21 vCPU-minutes.", "A calculation may also rest on runs that weren't added for it."]}}